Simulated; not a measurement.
{"formula": "ScNbO4", "space_group": "P2/c", "property": "surface energy and band edges", "of": {"face": "(0 0 1)", "termination": "O, with O at 0.16 Å and ScNb at 0.96 Å beneath it as cut"}, "method": {"name": "r²SCAN on a slab, with HSE06 for the band edges that are marked so", "program": "dft", "known_error": "In our tests on ten faces, ionisation energies were on average 0.4 eV off in HSE06 and 0.8 in r²SCAN, and up to 1.1 and 1.7 too low (MgO), and seven faces' affinities 0.3 and 0.4 eV off on average, and up to 0.9 and 1.2; the surface energy is untested."}, "notes": ["The band edges are the crystal's own, and leave out the face's states in the gap.", "The cut breaks 7.3 Nb–O (1.97 Å) and 7.3 Sc–O (2.10 Å) bonds per nm², for the two new faces together.", "The slab is bare and stoichiometric. A learned potential (PET-OMat) chose its cut and starting positions, from which r²SCAN relaxed it, with its middle held. A reconstruction may have been missed.", "The remaining notes are on the crystal's structure and ground state.", "In a wide-gap oxide of Ti, V, Nb, Ta, Mo or W, the gap in r²SCAN is typically 0 to 15% below the measured edge of absorption, by our tests."], "structure": {"cell": {"a": 4.822, "b": 5.688, "c": 5.092, "beta": 91.07}, "sites": [["Sc", "2e", 0, 0.1824, 0.25], ["Nb", "2f", 0.5, 0.6839, 0.25], ["O", "4g", 0.2361, 0.1144, 0.5927], ["O", "4g", 0.2815, 0.3938, 0.0622]], "relaxed_in": "r²SCAN", "starting_structure": "a calculated one from the Materials Project", "slab": {"atoms": 48, "thickness_A": 20.4, "surface_cell": {"a": 4.82, "b": 5.69, "gamma": 90.0}}}, "values": {"surface_energy_J_per_m2": 1.42, "ionisation_energy_eV": 7.43, "electron_affinity_eV": 3.43, "ionisation_energy_hse06_eV": 8.19, "electron_affinity_hse06_eV": 3.06, "gap_at_face_eV": 3.54, "filled_surface_states_above_valence_top_eV": 0.46, "tensile_surface_stress_averaged_over_directions_N_per_m": 0.9, "outer_atoms_move_out_from_slab_middle_A": {"O": -0.13}}, "ground_state": {"method": "r²SCAN", "program": "dft", "energy_above_hull_meV_per_atom": 0, "magnetic_order": "none"}, "run_times": {"this_property": ["The learned potential PET-OMat, first guess at the structure, which DFT may not use (12 atoms): 9 s on 4 vCPUs (AMD EPYC).", "The learned potential PET-OMat, screening and relaxations of candidate slabs, 3 runs (at most 128 atoms): from 54 s (1 face) to 7.0 min (14 faces) on 16 vCPUs, summing to 8.9 min.", "r²SCAN relaxation in a fixed cell, 6 runs (cell with vacuum): from 25 s (24 atoms, 16 k-points, 3 steps) to 2.7 min (48 atoms, 12 k-points, 6 steps) on 16 vCPUs, summing to 8.1 min.", "r²SCAN single point, 7 runs: from 4 s (12 atoms, 100 k-points) to 16 s (36 atoms, 6 k-points, cell with vacuum) on 4 vCPUs (AMD EPYC), summing to 69 s.", "r²SCAN single point, 5 runs (cell with vacuum): from 16 s (48 atoms, 20 k-points) to 26 s (36 atoms, 20 k-points) on 16 vCPUs (AMD EPYC), summing to 1.9 min.", "r²SCAN single point with band energies, 3 runs (cell with vacuum): from 18 s (36 atoms, 20 k-points, bands at 38 k-points) to 88 s (60 atoms, 15 k-points, bands at 29 k-points) on 16 vCPUs (AMD EPYC), summing to 2.4 min.", "r²SCAN single point with band energies, 2 runs (12 atoms, bands at 1 k-point): 3 s (40 k-points) and 4 s (54 k-points) on 4 vCPUs (AMD EPYC).", "HSE06 single point with band energies (12 atoms, 40 k-points, bands at 9 k-points): 44 s on 16 vCPUs (AMD EPYC).", "HSE06 single point, 3 runs (cell with vacuum): from 1.8 min (24 atoms, 9 k-points) to 3.5 min (36 atoms, 9 k-points) on 16 vCPUs, summing to 7.9 min.", "Together these used 8.1 vCPU-hours.", "These runs were for 3 cuts of its faces together."]}}